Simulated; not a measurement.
{"formula": "La3CoSi3", "space_group": "C2/m", "property": "altermagnetism and spin splitting", "method": {"name": "r²SCAN", "program": "dft", "known_error": "Its classing of a given order agreed with a second analysis for all 137 antiferromagnets in our tests, so it is as sure as the calculated order and structure."}, "notes": ["The remaining notes are on the crystal's structure and ground state.", "r²SCAN puts the magnetic metals Cr, Fe and Co too low in energy beside many of their compounds, so one that has been made can seem unstable, most of all where that element is among its competing phases.", "r²SCAN can give a metal moments that are too large, or that the real one lacks, and can choose the wrong order."], "structure": {"cell": {"a": 11.485, "b": 4.335, "c": 14.144, "beta": 111.78}, "sites": [["La", "4i", 0.0285, 0, 0.3862], ["La", "4i", 0.1055, 0, 0.9202], ["La", "4i", 0.2499, 0, 0.2262], ["Co", "4i", 0.2634, 0, 0.5902], ["Si", "4i", 0.3287, 0, 0.4528], ["Si", "4i", 0.4017, 0, 0.9234], ["Si", "4i", 0.4365, 0, 0.757]], "relaxed_in": "r²SCAN", "starting_structure": "a guess, made by putting other elements into a known structure and scaling its cell"}, "values": {"is_altermagnet": false, "largest_spin_moment_within_a_sphere_μB": 1.32}, "ground_state": {"method": "r²SCAN", "program": "dft", "energy_above_hull_meV_per_atom": 64, "magnetic_order": "antiferromagnetic"}, "notes_on_the_results": {"notes": ["In the calculated order, spins are parallel out to 4.34 Å, and opposed in all of the Co–Co pairs at 5.63 Å and in all at 6.14 Å. The real crystal's pattern can be another.", "It isn't an altermagnet, since a translation takes one spin's atoms to the other's, which makes the two spins' bands the same at every k-point. None of the orders that were searched is one."]}}